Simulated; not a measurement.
{"formula": "Ba6Pd2N", "space_group": "P2_1/c", "property": "orbital make-up of the electronic states", "method": {"name": "r²SCAN, with Löwdin's projections of the states", "program": "our DFT code", "known_error": "In our tests on 61 crystals, our DFT code and VASP agreed within 0.05 eV on a centre and 1 point on a share nine times in ten, but another choice of orbitals often changes a share by 10 to 60% of itself, and typically moves a centre by 0.1 eV, or by 0.3 for an early metal's d and 0.7 for a metal's p."}, "notes": ["Our DFT code projects the states on free atoms' orbitals, made orthogonal by Löwdin's method, and our own script averages over energy, so counts and shares are approximate."], "caution": "Some of these results are doubtful; see the notes after them.", "structure": {"cell": {"a": 7.521, "b": 8.359, "c": 13.187, "beta": 125}, "sites": [["Ba", "4e", 0.1108, 0.0421, 0.2345], ["Ba", "4e", 0.2177, 0.7041, 0.0608], ["Ba", "4e", 0.3641, 0.1574, 0.0655], ["Pd", "4e", 0.2925, 0.1067, 0.7514], ["N", "2a", 0, 0, 0]], "relaxed_in": "r²SCAN", "starting_structure": "a calculated one from the Alexandria database"}, "values": {"filled_shells": null, "shares_at_the_fermi_level_percent": null}, "ground_state": {"method": "r²SCAN", "program": "our DFT code", "energy_above_hull_meV_per_atom": 49, "magnetic_order": "ferromagnetic", "kind_of_order_is_decided_in_this_method": false}, "notes_on_the_results": {"notes": ["A run for this analysis departs from the ground state's: a moment differs by 0.31 μB. So one of the two isn't converged, or they are in different states. For that reason its figures, which follow, don't count as the crystal's values. Filled states per atom, of the shells that this analysis covers, with their centre, and in brackets their mean energies around the 10% and the 90% mark: Ba 5p, 6.0 electrons at −14.19 eV (−14.70 to −13.71); Pd 4d, 9.7 electrons at −2.66 eV (−2.81 to −2.46); N 2p, 4.7 electrons at −2.03 eV (−2.41 to −1.44). Energies are from the Fermi level, and states are counted down to −12 eV, or −17 for Ba 5p. A shell may have gaps between its marks, and a little weight in a distant band can pull either one far out.", "A run for this analysis departs from the ground state's: a moment differs by 0.31 μB. So one of the two isn't converged, or they are in different states. For that reason its figures, which follow, don't count as the crystal's values. States at the Fermi level, per eV and per atom of each element: Ba 5d 0.741, Pd 4d 0.083 and N 2p 0.277. So the states there are 67% Ba 5d, 3% Pd 4d, 4% N 2p and 26% in other orbitals. The d shell of Ba is wide enough to take in part of its neighbours' states, so its share can be too high. All the states, of both spins, per eV and atom: 0.733 at the Fermi level. Below it they average 0.717 over 0.3 eV and 0.371 over 1.5 eV, and above it 0.884 and 1.081. Within 1.5 eV of the Fermi level, and averaged over about 0.1 eV, that density is highest (1.47) at the upper end of that range. Unaveraged, it is under 0.002, as in a gap or a very light band, from about −1.57 to −1.07 eV.", "The remaining notes are on the crystal's structure and ground state.", "The magnetic order is undecided, since no order with opposed spins was tried. DFT often gives a metal weak moments that the real one lacks, so this one's may not be real."]}, "run_times": {"this_property": ["Our DFT code, r²SCAN single point with density of states, 4 runs (18 atoms, 432-point k-mesh for the density of states, spin-polarised): from 5.6 min (100 k-points) to 19 min (245 k-points) on 16 vCPUs, summing to 53 min.", "Of these, the runs added for the analysis of the shells (methods run: r²SCAN) used 7.4 vCPU-hours.", "Of these, the runs added for the analysis of the Fermi level (methods run: r²SCAN) used 6.7 vCPU-hours.", "A calculation may also rest on runs that weren't added for it."]}}